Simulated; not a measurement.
{"formula": "SmOF", "space_group": "Pnma", "property": "band gap", "method": {"name": "HSE06, without phonons or spin–orbit coupling", "program": "our DFT code", "known_error": "In our tests on 19 crystals other than halides to which it gave over 6 eV, HSE06 missed the measured gap, mostly an edge of absorption, by 0.65 eV on average, and was usually too narrow."}, "notes": ["HSE06's band edges were sought on its k-mesh, at points where the ground state's bands lie at or near their edges, and where its own levels pointed to a narrower gap. So a place that symmetry doesn't fix is usually taken from those bands, and is only rough.", "Real 4f levels can lie within the gap, and absorb light below it.", "Coordinates of k are in the reciprocal axes of the conventional cell.", "The remaining notes are on the crystal's structure and ground state.", "Sm is calculated as trivalent, with its 4f electrons held in the core, so their moment and levels are left out. Its PAW file is pslibrary's, regenerated with an added f projector that was set by agreement with VASP.", "Sm's empty 4f level may really lie below the conduction band, and narrow the gap."], "values": {"band_gap_eV": 6.72, "gap_type": "indirect", "valence_top_at": "near k = (0, 0.38, 0)", "conduction_bottom_at": "near k = (0, 0.24, 0)", "least_direct_gap_eV": 6.82, "least_direct_gap_at": "near k = (0, 0.29, 0)"}, "structure": {"cell": {"a": 6.166, "b": 3.758, "c": 6.846}, "sites": [["Sm", "4c", 0.2232, 0.25, 0.0999], ["O", "4c", 0.35, 0.25, 0.419], ["F", "4c", 0.4783, 0.25, 0.8376]], "relaxed_in": "r²SCAN", "starting_structure": "a calculated one from the Open Quantum Materials Database"}, "ground_state": {"method": "r²SCAN", "program": "our DFT code", "energy_above_hull_meV_per_atom": 35, "band_gap_eV": 5.66, "magnetic_order_without_4f_moments": "none"}, "notes_on_the_results": {"notes": ["At their nearest, the two edges' k-points lie 0.22 Å⁻¹ apart.", "The remaining notes are on the crystal's structure and ground state.", "The crystal lies 35 meV per atom above another structure of this formula, one from the Materials Project in space group R-3m."]}, "run_times": {"this_property": ["Our DFT code, HSE06 single point with band energies (12 atoms, 45 k-points, bands at 9 k-points): 1.9 min on 16 vCPUs (AMD EPYC)."]}}